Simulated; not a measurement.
{"formula": "ScIr4B", "space_group": "P6/mmm", "property": "Mössbauer parameters", "of": {"nucleus": "193Ir"}, "method": {"name": "r²SCAN", "program": "dft", "known_error": "These runs use's own PAW data, which differ from the ground state's."}, "notes": ["Spin–orbit coupling is left out, which can move the gradients at and beside Ir. In our tests it moved some heavy elements' by next to nothing, and Bi's in Bi₂Se₃ by over half."], "caution": "Some of these results are doubtful; see the notes after them.", "values": {"sites": {"Ir1": {"isomer_shift_mm_per_s": 0.25, "quadrupole_splitting_mm_per_s": -0.54, "Vzz_1e21_V_per_m2": -3.49, "asymmetry": 0, "Vzz_axis": "along c"}, "Ir2": {"isomer_shift_mm_per_s": 0.51, "quadrupole_splitting_mm_per_s": -3.36, "Vzz_1e21_V_per_m2": -21.4, "asymmetry": 0.32, "Vzz_axis": "at right angles to c"}}, "mean_isomer_shift_mm_per_s": 0.45}, "structure": {"cell": {"a": 5.28, "c": 7.393}, "sites": [["Sc", "1a", 0, 0, 0], ["Sc", "1b", 0, 0, 0.5], ["Ir", "2c", "1/3", "2/3", 0], ["Ir", "6i", 0.5, 0, 0.2937], ["B", "2d", "1/3", "2/3", 0.5]], "relaxed_in": "r²SCAN", "starting_structure": "a guess, made by putting other elements into a known structure and scaling its cell"}, "ground_state": {"method": "r²SCAN", "program": "dft", "energy_above_hull_meV_per_atom": 265, "magnetic_order": "none"}, "notes_on_the_results": {"notes": ["The parameters are for atoms at rest. Velocities are for the γ ray of 73 keV. The splitting has the sign of eQVzz, for the ground level's tabulated quadrupole moment Q of +751 mb (Stone, IAEA, INDC(NDS)-0833, 2021). A site's number counts its element's sites in the structure's order.", "At Ir1, a coarser mesh of k-points changes the quadrupole splitting by 0.05 mm/s.", "By Löwdin's projections in the DFT code, Ir1's d orbitals hold 7.96 electrons, and dxy + dx²−y² − (dxz + dyz)/2 − dz² is +0.40, with z along the axis of Vzz; Ir2's d orbitals hold 7.91 electrons, and dxy + dx²−y² − (dxz + dyz)/2 − dz² is +0.27, with z along the axis of Vzz. These counts move charge from anions to cations, so they compare only between sites with like neighbours, and to about 0.03 electron. A positive imbalance makes Vzz more positive, but uneven p orbitals, which aren't counted, often outweigh it.", "The isomer shift is against Ir metal, from the density at the nucleus by a straight line that is fitted to the measured shifts of 7 sites. So few sites make the known error itself unsure, and five of them are complex ions, which we calculated in salts of our own choice."]}, "run_times": {"this_property": ["r²SCAN single point with electric field gradients (12 atoms, 1,296 k-points): 57 s on 4 vCPUs (Intel Xeon).", "r²SCAN single point with electric field gradients on a coarser k-mesh as a check (12 atoms, 700 k-points): 46 s on 4 vCPUs (Intel Xeon).", "r²SCAN single point (12 atoms, 700 k-points): 24 s on 4 vCPUs (Intel Xeon).", "Together these used 8.5 vCPU-minutes."]}}